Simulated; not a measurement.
{"formula": "FePt12Zn3", "space_group": "P4/mmm", "property": "altermagnetism and spin splitting", "method": {"name": "r²SCAN", "program": "dft", "known_error": "Its classing of a given order agreed with a second analysis for all 137 antiferromagnets in our tests, so it is as sure as the calculated order and structure."}, "notes": ["These values belong to the calculated collinear order, which may well not be the real one, and another order would have others.", "The values leave out spin–orbit coupling.", "The remaining notes are on the crystal's structure and ground state.", "r²SCAN can give a metal moments that are too large, or that the real one lacks, and can choose the wrong order."], "caution": "The crystal's structure or ground state is in some doubt; see the notes after the results.", "structure": {"cell": {"a": 3.897, "c": 15.532}, "sites": [["Fe", "1a", 0, 0, 0], ["Pt", "1c", 0.5, 0.5, 0], ["Pt", "1d", 0.5, 0.5, 0.5], ["Pt", "2h", 0.5, 0.5, 0.249], ["Pt", "4i", 0, 0.5, 0.123], ["Pt", "4i", 0, 0.5, 0.3747], ["Zn", "1b", 0, 0, 0.5], ["Zn", "2g", 0, 0, 0.2505]], "relaxed_in": "r²SCAN", "starting_structure": "a calculated one from the Alexandria database"}, "values": {"is_altermagnet": false, "largest_spin_moment_within_a_sphere_μB": 3.54}, "ground_state": {"method": "r²SCAN", "program": "dft", "energy_above_hull_meV_per_atom": 0, "magnetic_order": "antiferromagnetic", "kind_of_order_is_decided_in_this_method": false}, "notes_on_the_results": {"notes": ["In the calculated order, spins are parallel out to 14.05 Å, and opposed in all of the Fe–Fe pairs at 15.53 Å and in none at 15.59 Å. The real crystal's pattern can be another.", "It isn't an altermagnet, since a translation takes one spin's atoms to the other's, which makes the two spins' bands the same at every k-point. None of the orders that were searched is one.", "The remaining notes are on the crystal's structure and ground state.", "The magnetic order is undecided, since the lowest states are too close to rank with confidence."]}}